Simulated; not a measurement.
{"formula": "Tl2Al2Sb2O7", "space_group": "P-3m1", "property": "band gap under pressure", "method": {"name": "r²SCAN, from cells of slightly less and more volume with the shape and atoms relaxed, at 0 K", "program": "dft", "known_error": "In our tests of r²SCAN on nine mostly stiff crystals without moments, the gap's dE/d ln V was on average 1.0 eV from the measured one and its dE/dP 7 meV per GPa, though a soft crystal's error per GPa can be many times that."}, "notes": ["The slopes leave out spin–orbit coupling, which can change them.", "The remaining notes are on the crystal's structure and ground state.", "The gap in r²SCAN is typically 20 to 30% too narrow, by our tests."], "caution": "Some of these results are doubtful; see the notes after them.", "structure": {"cell": {"a": 5.686, "c": 8.345}, "sites": [["Tl", "2d", "1/3", "2/3", 0.4082], ["Al", "2c", 0, 0, 0.205], ["Sb", "2d", "1/3", "2/3", 0.8481], ["O", "1a", 0, 0, 0], ["O", "6i", 0.168, 0.832, 0.7193]], "relaxed_in": "r²SCAN", "starting_structure": "a calculated one, made by putting other elements into a structure from the Materials Project or the Crystallography Open Database and relaxing it with the learned potential PET-OMat"}, "values": {"gap_slope_with_pressure_meV_per_GPa": null, "gap_slope_with_log_volume_eV": null, "least_direct_gap_slope_with_log_volume_eV": null, "hydrostatic_bulk_modulus_GPa": 41.9}, "ground_state": {"method": "r²SCAN", "program": "dft", "energy_above_hull_meV_per_atom": 12, "band_gap_eV": 3.42, "band_gap_with_spin_orbit_eV": 3.35, "magnetic_order": "none"}, "notes_on_the_results": {"notes": ["With 2% less and more volume (steps of 0.02 in ln V), and the shape and atoms relaxed, the pressure changes by +0.88 and −0.80 GPa, which is a bulk modulus of 41.9 GPa. Each 1% of volume changes a by 0.13% and c by 0.75%.", "The r²SCAN gap changes by −65 meV when squeezed and by +15 meV when stretched. Those make no single slope. The squeezed side alone gives a dE/d ln V of 3.23 eV and the stretched side 0.75, and neither counts as a result.", "The least direct gap changes by −82 meV when squeezed and by +51 meV when stretched. Those make no single slope. The squeezed side alone gives a dE/d ln V of 4.11 eV and the stretched side 2.53, and neither counts as a result."]}, "run_times": {"this_property": ["r²SCAN relaxation in a fixed cell, 5 runs (13 atoms, 240 k-points): from 5 s (1 step) to 17 s (5 steps) on 16 vCPUs (Intel Xeon), summing to 60 s.", "r²SCAN single point with band energies, 3 runs (13 atoms, 48 k-points): from 17 s to 25 s (both of those: bands at 38 k-points) on 4 vCPUs (Intel Xeon), summing to 65 s.", "Together these used 20 vCPU-minutes."]}}